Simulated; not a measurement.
{"formula": "Rb2KAcCl6", "space_group": "P2_1/c", "property": "Bader charges", "method": {"name": "r²SCAN+rVV10, with Bader's analysis of the density", "program": "our DFT code", "known_error": "In our tests on over 100 crystals, our DFT code's and VASP's mean charges of an element differed by 0.01 e in the median, and by about 0.3 e at most, in perchlorates, where our DFT code's match a calculation with all the electrons."}, "notes": ["A Bader charge is not an oxidation state: in a salt it's usually smaller, and in an alloy it also counts how the atoms share the space.", "Our own script averages the atoms' charges, and gives any maximum of the density on a bond between two like atoms of a non-metal or metalloid to those atoms.", "The values leave out spin–orbit coupling.", "The remaining notes are on the crystal's structure and ground state.", "The gap of a halide in r²SCAN+rVV10 is typically 25 to 35% too narrow, by our tests."], "values": {"mean_charges_e": {"Rb": 0.87, "K": 0.86, "Ac": 2.25, "Cl": -0.81}, "mean_basin_volumes_Å3": {"Rb": 29.2, "K": 21.0, "Ac": 24.4, "Cl": 39.0}}, "structure": {"cell": {"a": 7.662, "b": 8.247, "c": 13.043, "beta": 122.94}, "sites": [["Rb", "4e", 0.2108, 0.079, 0.743], ["K", "2a", 0, 0, 0], ["Ac", "2d", 0.5, 0, 0.5], ["Cl", "4e", 0.1395, 0.1839, 0.4435], ["Cl", "4e", 0.2489, 0.7106, 0.4273], ["Cl", "4e", 0.389, 0.0565, 0.2545]], "relaxed_in": "r²SCAN+rVV10", "starting_structure": "a calculated one from the Alexandria database"}, "ground_state": {"method": "r²SCAN+rVV10", "program": "our DFT code", "energy_above_hull_meV_per_atom": 60, "magnetic_order": "none"}, "notes_on_the_results": {"notes": ["The basins leave out 2% of the cell, where the density is under 0.001 electrons per bohr³."]}, "run_times": {"this_property": ["Our DFT code, r²SCAN+rVV10 single point with Bader charges (20 atoms, 60 k-points): 39 s on 16 vCPUs (Intel Xeon)."]}}